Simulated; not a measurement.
{"formula": "MgAl2O4", "space_group": "Fd-3m", "property": "the optical frequencies, with the atoms that move in each", "method": {"name": "lattice dynamics at Γ, starting from the crystal as relaxed in r²SCAN", "program": "our DFT code", "run_in": "r²SCAN", "as_run": ["Our DFT code calculated the vibrations at Γ by perturbation theory in r²SCAN, for the relaxed crystal."], "in_general": "The harmonic frequencies at the zone centre of the primitive cell are calculated in the ground state's own method and magnetic order, for a metal or an insulator. They leave out the longitudinal shift, anharmonicity and the rest of the zone, so they can't show that a crystal is stable. Against 15 or more crystals' measurements, r²SCAN's and HSE06's highest frequency was typically 2 or 3% off, more if soft. Our DFT code gives the force constants, or VASP the forces on displaced atoms, from which our own scripts take them. The scripts impose the crystal's symmetry and the acoustic sum rule, and find the modes."}, "notes": ["Our DFT code calculated the vibrations at Γ by perturbation theory in r²SCAN, for the relaxed crystal."], "values": {"lowest_optical_vibration_at_Γ_in_cm⁻¹": 266, "highest_vibration_at_Γ_without_the_longitudinal_shift_in_cm⁻¹": 769}, "structure": {"origin_choice": 2, "cell": {"a": 8.084}, "sites": [["Mg", "8a", 0.125, 0.125, 0.125], ["Al", "16d", 0.5, 0.5, 0.5], ["O", "32e", 0.2636, 0.2636, 0.2636]], "relaxed_in": "r²SCAN", "starting_structure": "a measured one from the Crystallography Open Database"}, "notes_on_the_results": {"notes": ["Optical vibrations at Γ in cm⁻¹, each with the element that has the largest share of its kinetic energy: 266 (×3, 80% Al), 310 (×3, 51% Mg), 315 (×3, 70% Mg), 345 (×3, 100% O), 395 (×2, 100% Al), 409 (×2, 100% O), 459 (×3, 80% O), 477 (×3, 52% Al), 560 (×3, 76% O), 583 (×3, 46% Al), 604 (×2, 100% O), 662 (99% Al), 671 (×3, 94% O), 675 (×3, 61% O), 754 (99% O), 769 (100% O). In a polar crystal these are the transverse frequencies.", "Each element's frequency in cm⁻¹, if one of its atoms moved in every primitive cell, all in step, with the other atoms held, as a root mean square over sites and directions: Mg 403, Al 453 and O 528. The root mean square of all the frequencies at Γ, with the three acoustic ones as zero, is 491 cm⁻¹."]}, "run_times": {"this_calculation": ["Our DFT code, r²SCAN DFPT Γ-point phonons with their ground state (14 atoms, 4×4×4 k-mesh): 58 s on 4 vCPUs (Intel Xeon)."]}}